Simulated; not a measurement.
{"material": "amorphous Zr₄₅Sc₂₉Ta₁₉Mg₇ oxide", "nominal_atomic_percent": {"Mg": 2.43, "O": 65.28, "Sc": 10.07, "Ta": 6.6, "Zr": 15.62}, "how_its_cells_were_made": "The learned potential PET-MAD-S 1.6 cooled 6 melts of about 100 atoms (starting temperature 3900 to 4300 K) at 86 to 95 K/ps, with its pressure corrected to DFT's, to 45% of their starting temperature, and then to 300 K in a few ps. VASP, in r²SCAN+rVV10 without spin, then relaxed each glass's atoms and volume at 0 K. Springs kept the hot anions from pairing. So fast a quench leaves more disorder than a real glass has, and the composition may really crystallise or unmix.", "cell": "Number 3 of 6. One cell's values scatter about the glass's.", "atoms_in_the_cell": {"Mg": 2, "O": 63, "Sc": 9, "Ta": 7, "Zr": 15}, "structure": {"method": "A learned potential's quench, last relaxed in r²SCAN+rVV10 by our DFT code.", "cubic_cell_side_angstrom": 10.666, "positions_angstrom": {"Mg": [[0.45, 1.75, 0.14], [5.57, 2.99, 5.07]], "O": [[6.26, 4.08, 7.16], [3.09, 4.68, 2.02], [10.14, 8.44, 2.02], [4.41, 6.52, 0.86], [7.57, 2.74, 1.14], [1.81, 8.72, 6.91], [6.6, 8.28, 0.33], [2.77, 0.36, 2.48], [9.71, 9.56, 7.65], [7.48, 10.52, 2.73], [0.31, 5.8, 4.05], [0.95, 6.04, 1.42], [0.85, 3.78, 9.01], [7.46, 0.03, 0.06], [9.22, 8.66, 10.26], [4.88, 10.63, 0.61], [2.46, 6.13, 6.81], [1.43, 8.99, 9.47], [0.44, 0.58, 4.22], [0.4, 1.39, 7.07], [3.6, 3.57, 7.17], [8.87, 4.25, 6.34], [3.45, 3.99, 9.85], [6.24, 5.02, 2.09], [9.53, 3.03, 3.53], [8.28, 6.69, 4.99], [1.57, 2.85, 1.34], [10.3, 8.4, 4.72], [0.71, 10.62, 1.07], [8.97, 5.25, 2.27], [7.62, 7.7, 2.59], [5.15, 10.33, 4.73], [2.15, 8.33, 3.79], [4.67, 2.43, 1.62], [6.79, 4.4, 4.62], [6.51, 2.03, 3.53], [6.01, 1.49, 6.21], [2.87, 0.7, 6.8], [8.73, 3.69, 8.78], [4.96, 7.55, 3.13], [7.22, 6.02, 10.65], [5.16, 0.25, 8.44], [4.03, 8.73, 9.61], [10.12, 0.72, 9.52], [10.15, 3.65, 0.6], [7.37, 9.16, 5.46], [7.65, 1.03, 8.26], [3.82, 3.07, 4.46], [6.01, 3.93, 9.86], [1.76, 6.45, 9.63], [7.91, 6.62, 7.71], [9.64, 6.23, 9.76], [2.05, 0.95, 9.39], [4.5, 8.87, 6.7], [5.71, 6.53, 5.93], [8.61, 1.53, 5.63], [10.48, 6.71, 6.8], [2.17, 8.39, 1.24], [1.41, 3.24, 3.98], [7.16, 8.95, 8.68], [4.61, 6.24, 8.53], [0.92, 3.75, 6.41], [2.87, 6.03, 4.35]], "Sc": [[7.8, 2.67, 7.24], [2.58, 10.23, 0.28], [9.12, 8.12, 6.32], [10.27, 4.9, 7.74], [4.7, 4.28, 0.86], [1.95, 2.54, 7.97], [1.64, 4.6, 10.6], [8.27, 9.24, 1.44], [7.72, 3.73, 3.01]], "Ta": [[7.3, 5.48, 6.07], [6.09, 6.84, 1.69], [4.59, 0.12, 6.63], [8.65, 10.45, 9.06], [4.79, 4.44, 8.5], [8.01, 7.27, 9.49], [5.59, 9.67, 9.82]], "Zr": [[5.57, 8.27, 5.02], [2.95, 2.34, 2.73], [10.55, 2.2, 5.2], [0.2, 4.21, 2.54], [6.35, 1.23, 1.58], [9.49, 6.97, 3.35], [8.36, 4.21, 10.59], [0.52, 7.71, 0.13], [2.92, 6.76, 2.41], [7.21, 0.42, 4.72], [1.36, 7.27, 5.41], [2.85, 7.48, 8.3], [1.03, 10.36, 7.93], [2.6, 4.37, 5.43], [1.08, 9.87, 2.94]]}}, "density": {"method": "The volume that VASP's r²SCAN+rVV10 gave after the learned potential's quench.", "known_error": "It was 4% from the measured density (root mean square) in 45 oxide glasses and dense films.", "g_per_cm3": 5.6}, "thermal_conductivity": {"method": "Calculated by the harmonic theory of Allen and Feldman, in r²SCAN+rVV10 without spin, by our plane-wave PAW DFT code. That relaxed the cell's atoms again at its volume, to 0.003 eV/Å, and found its force constants by perturbation theory, at 500 eV and Γ. They were interpolated to 4×4×4 wavevectors, with the long-ranged forces of the Born charges. A mode's diffusivity sums its couplings to the others by the heat flux, and we gave that sum's delta function a Gaussian's standard deviation of 1.2 meV, which is four spacings of the lower half of the modes. The modes have Bose–Einstein statistics, and the structure is frozen at every temperature. Anharmonicity, the long free paths of sound waves, any electrons' heat and a film's interfaces are left out.", "known_error": "It usually reads low, and it failed its check on films. For about 55 bulk oxide glasses at room temperature, it gave a median 0.8 of the measured value, and 0.65 to 1.1 for eight in ten. About a quarter of those were measured as diffusivities, which we multiplied by our own heat capacities. For 19 oxide and nitride films the median was 0.8 too, but that range was 0.5 to 1.6, and it predicted the changes between one laboratory's films no better than assuming none. In–Zn and In–Ga–Zn oxides read 0.45 to 0.75, and no oxide of Hf or Zr could be checked. Other temperatures are nearly unchecked, and the cold values can be much lower still, as Si₃N₄'s was at 100 K.", "at_300_k_w_per_m_k": 0.952, "along_x_y_and_z_at_300_k_w_per_m_k": [0.875, 0.981, 1.0], "by_temperature_w_per_m_k": {"100 K": 0.457, "150 K": 0.65, "200 K": 0.788, "250 K": 0.884, "300 K": 0.952, "400 K": 1.04, "500 K": 1.08, "600 K": 1.11}}, "dielectric_response": {"method": "Perturbation theory in r²SCAN+rVV10 by our DFT code, on a shifted 2×2×2 mesh, with the ions' part from the harmonic modes at Γ. One soft mode can dominate that part in a cell.", "known_error": "These weren't themselves checked against measurements. In 356 oxide cells both constants were a median 2% above those of a method in VASP, whose static constant erred by about 25% against measured oxides. That one was 1.6 to 1.8 times too high for five of nine films with much La or Zr, and only 0.4 to 0.6 of the four highest measured constants, those of Nb₂O₅, SrTa₂O₆, LaLuO₃ and a bismuth borate.", "electronic_dielectric_constant": 4.36, "static_dielectric_constant": 19.0, "mean_born_charges_e": {"Mg": 2.27, "O": -2.46, "Sc": 3.85, "Ta": 5.57, "Zr": 5.12}}, "run_times": ["r²SCAN+rVV10 relaxation, perturbation theory with a field and Allen–Feldman sums in our DFT code (96 atoms): 521 s on 16 vCPUs (AMD EPYC)."]}